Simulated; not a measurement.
{"formula": "Ga2S3", "space_group": "I4_1md", "property": "Bader charges", "method": {"name": "r²SCAN+rVV10, with Bader's analysis of the density", "program": "our DFT code", "known_error": "In our tests on over 100 crystals, our DFT code's and VASP's mean charges of an element differed by 0.01 e in the median, and by about 0.3 e at most, in perchlorates, where our DFT code's match a calculation with all the electrons."}, "notes": ["A Bader charge is not an oxidation state: in a salt it's usually smaller, and in an alloy it also counts how the atoms share the space.", "Our own script averages the atoms' charges, and gives any maximum of the density on a bond between two like atoms of a non-metal or metalloid to those atoms.", "The remaining notes are on the crystal's structure and ground state.", "The gap in r²SCAN+rVV10 is typically 20 to 30% too narrow, by our tests."], "caution": "The crystal's structure or ground state is in some doubt; see the notes after the results.", "values": {"mean_charges_e": {"Ga": 1.3, "S": -0.87}, "mean_basin_volumes_Å3": {"Ga": 12.5, "S": 31.4}}, "structure": {"cell": {"a": 6.737, "c": 10.522}, "sites": [["Ga", "8b", 0, 0.2333, 0], ["S", "4a", 0, 0, 0.6258], ["S", "8b", 0, 0.2493, 0.2165]], "relaxed_in": "r²SCAN+rVV10", "starting_structure": "a calculated one from the Alexandria database"}, "ground_state": {"method": "r²SCAN+rVV10", "program": "our DFT code", "energy_above_hull_meV_per_atom": 31, "magnetic_order": "none"}, "notes_on_the_results": {"notes": ["The remaining notes are on the crystal's structure and ground state.", "The crystal lies 31 meV per atom above another structure of this formula, a measured one (COD 8101056) in space group Cc."]}, "run_times": {"this_property": ["Our DFT code, r²SCAN+rVV10 single point with Bader charges (10 atoms, 200 k-points): 19 s on 4 vCPUs (AMD EPYC)."]}}